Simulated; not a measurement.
{"formula": "Cu2ZnSnS4", "space_group": "I-42m", "property": "Seebeck coefficient against doping and temperature", "of": {"carriers": "electrons"}, "method": {"name": "Boltzmann equation at a constant relaxation time, on HSE06's bands with spin–orbit coupling, as our own script fitted them to its levels and r²SCAN's", "program": "The DFT code and BoltzTraP2 26.3.1", "known_error": "In our tests on 16 doped crystals with gaps under 1 eV in r²SCAN, it missed 66 measured coefficients by 20 μV/K in the median, and nine in ten by under 70."}, "notes": ["BoltzTraP2 interpolated the bands from 225 k-points that symmetry leaves distinct, and misses further points near the edges by about 2 meV.", "Each mass is that of one parabolic band with as many electrons and the same conductivity or Seebeck coefficient.", "The values without an axis are for grains of all orientations side by side.", "While one sign of carrier conducts, the coefficient depends on how the relaxation time changes with energy, and not on its length. The second set of values has scattering in proportion to the density of states, which in doped crystals missed measurements by more, nearly always falling short, and sometimes had the wrong sign.", "Doping only moves the Fermi level in the static crystal's bands, which is crude at 10²¹ per cm³. Phonon drag and polarons are left out, and whether the crystal can be so doped or so heated isn't calculated.", "The remaining notes are on the crystal's structure and ground state.", "The ground state's two gaps alone don't show whether spin–orbit coupling has inverted the bands.", "r²SCAN puts Cu's and Ag's filled d levels too high, so such a compound's gap is typically 0.6 to 1.1 eV too narrow, and can close."], "caution": "Some of these results are doubtful; see the notes after them.", "structure": {"cell": {"a": 5.404, "c": 10.855}, "sites": [["Cu", "4d", 0, 0.5, 0.25], ["Zn", "2a", 0, 0, 0], ["Sn", "2b", 0, 0, 0.5], ["S", "8i", 0.2424, 0.2424, 0.1328]], "relaxed_in": "r²SCAN", "starting_structure": "a calculated one from the Materials Project"}, "values": {"net_doping_per_cm3": [1e+18, 1e+19, 1e+20, 1e+21], "seebeck_coefficient_microvolt_per_K": {"300 K": [-273, -108, -34, null], "600 K": [-369, -185, -78, null], "900 K": [-438, -250, -124, null]}, "seebeck_coefficient_with_scattering_by_density_of_states_microvolt_per_K": {"300 K": [-219, -66, 2, null], "600 K": [-306, -125, -1, null], "900 K": [-360, -171, -20, null]}, "seebeck_coefficient_by_axis_microvolt_per_K": {"a": {"300 K": [-274, -109, -34, null], "600 K": [-370, -186, -81, null], "900 K": [-441, -254, -131, null]}, "c": {"300 K": [-271, -107, -32, null], "600 K": [-366, -182, -70, null], "900 K": [-431, -242, -108, null]}}, "conductivity_over_relaxation_time_1e18_per_ohm_m_s": {"300 K": [0.15, 1.3, 9.1, null], "600 K": [0.13, 1.2, 8.8, null], "900 K": [0.11, 1.1, 8.0, null]}, "conductivity_over_relaxation_time_by_axis_1e18_per_ohm_m_s": {"a": {"300 K": [0.15, 1.4, 9.4, null], "600 K": [0.13, 1.2, 9.1, null], "900 K": [0.12, 1.1, 8.5, null]}, "c": {"300 K": [0.14, 1.3, 8.6, null], "600 K": [0.13, 1.2, 8.1, null], "900 K": [0.11, 1.0, 7.2, null]}}, "undoped_seebeck_coefficient_microvolt_per_K": {"600 K": -559, "900 K": -335}, "undoped_seebeck_coefficient_with_scattering_by_density_of_states_microvolt_per_K": {"600 K": -958, "900 K": -631}, "undoped_seebeck_coefficient_by_axis_microvolt_per_K": {"a": {"600 K": -556, "900 K": -338}, "c": {"600 K": -565, "900 K": -328}}, "undoped_conductivity_over_relaxation_time_1e18_per_ohm_m_s": {"600 K": 6.4e-05, "900 K": 0.0052}, "undoped_conductivity_over_relaxation_time_by_axis_1e18_per_ohm_m_s": {"a": {"600 K": 6.5e-05, "900 K": 0.0053}, "c": {"600 K": 6.2e-05, "900 K": 0.005}}, "undoped_carriers_of_each_sign_per_cm3": {"600 K": 390000000000000.0, "900 K": 3.6e+16}, "fermi_level_above_the_conduction_band_bottom_eV": {"300 K": [-0.01, 0.08, 0.33, null], "600 K": [-0.09, 0.05, 0.31, null], "900 K": [-0.19, 0.0, 0.27, null]}, "conductivity_mass_in_electron_masses": {"300 K": [0.19, 0.21, 0.31, null], "600 K": [0.22, 0.23, 0.32, null], "900 K": [0.25, 0.26, 0.35, null]}, "seebeck_mass_in_electron_masses": {"300 K": [0.18, 0.18, 0.24, null], "600 K": [0.19, 0.2, 0.29, null], "900 K": [0.22, 0.23, 0.34, null]}, "highest_power_factor_over_relaxation_time_1e10_W_per_m_K2_s": {"300 K": 3.4, "600 K": 11, "900 K": 21}, "doping_at_that_power_factor_per_cm3": {"300 K": 3e+20, "600 K": 4e+20, "900 K": 5e+20}, "seebeck_coefficient_at_that_power_factor_microvolt_per_K": {"300 K": -40, "600 K": -70, "900 K": -93}, "with_a_coefficient_of_at_least_100_microvolt_per_K": {"highest_power_factor_over_relaxation_time_1e10_W_per_m_K2_s": {"300 K": 1.6, "600 K": 4.5, "900 K": 20}, "doping_at_that_power_factor_per_cm3": {"300 K": 7e+18, "600 K": 3e+19, "900 K": 3e+20}, "seebeck_coefficient_at_that_power_factor_microvolt_per_K": {"300 K": -133, "600 K": -122, "900 K": -100}}, "gap_of_these_bands_eV": 1.16}, "ground_state": {"method": "r²SCAN", "program": "dft", "energy_above_hull_meV_per_atom": 5, "magnetic_order": "none"}, "notes_on_the_results": {"notes": ["The bands are r²SCAN's, corrected by a fit to HSE06's own levels at 47 k-points. Near the edges the fit misses a point that is left out of it by about 3 meV, on average.", "The bands have a gap of 1.16 eV, against a gap of 0.32 eV in r²SCAN with spin–orbit coupling.", "Within 0.3 eV of their bottom, the conduction bands have minima at Γ (one valley).", "The undoped values hang on the gap, and the coefficient above all on the assumption that electrons and holes have the same relaxation time. At 600 and 900 K they hold only for a perfect crystal, since a real one's defects can outnumber so few carriers. At 600 K the coefficient can be tens of μV/K off, since the sums count no state over 18 kT from the Fermi level. At 300 K the gap is too wide for the sums to give them.", "A null Seebeck coefficient at one doping is where the Fermi level would lie over 0.5 eV beyond the gap, which wasn't calculated.", "The highest power factor is sought among the dopings of 10¹⁷ to 10²¹ per cm³ that give the coefficient the carriers' own sign, and leave the Fermi level within 0.5 eV of the gap. At 300, 600 and 900 K it is still rising at one of those limits. At 300, 600 and 900 K its coefficient is under 100 μV/K in size, so the carriers' own conduction of heat would leave a poor thermoelectric."]}, "run_times": {"this_property": ["r²SCAN+SOC single point with band energies, 5 runs (8 atoms, 147 k-points): from 9 s (bands at 12 k-points) to 20 s (bands at 103 k-points) on 16 vCPUs (AMD EPYC), summing to 76 s.", "r²SCAN+SOC single point with band energies, 2 runs (8 atoms, 147 k-points): 28 s (bands at 5 k-points) and 30 s (bands at 6 k-points) on 4 vCPUs (Intel Xeon).", "Gaussian-process model of a hybrid's correction to the bands, 3 runs: 1 s each on 4 vCPUs (AMD EPYC), summing to 3 s.", "HSE06+SOC single point with band energies, 2 runs (8 atoms, 3×3×3 k-mesh, light settings): 1.9 min (bands at 18 k-points) and 2.2 min (bands at 23 k-points) on 16 vCPUs (AMD EPYC).", "BoltzTraP2, band interpolation and Boltzmann transport (8 atoms, 8 bands, 225 irreducible k-points): 8 s on 4 vCPUs (AMD EPYC).", "BoltzTraP2, band interpolation and search for valleys (8 atoms, 8 bands, 225 irreducible k-points): 10 s on 4 vCPUs (AMD EPYC).", "Together these used 91 vCPU-minutes."]}}